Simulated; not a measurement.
{"formula": "BaTiO3", "space_group": "C2/c", "property": "Bader charges", "method": {"name": "r²SCAN, with Bader's analysis of the density", "program": "our DFT code", "known_error": "In our tests on over 100 crystals, our DFT code's and VASP's mean charges of an element differed by 0.01 e in the median, and by about 0.3 e at most, in perchlorates, where our DFT code's match a calculation with all the electrons."}, "notes": ["Sites are numbered by element in the order of the structure's list, and are given only where an element's atoms differ by 0.05 e or more.", "A Bader charge is not an oxidation state: in a salt it's usually smaller, and in an alloy it also counts how the atoms share the space.", "Our own script averages the atoms' charges, and gives any maximum of the density on a bond between two like atoms of a non-metal or metalloid to those atoms.", "The remaining notes are on the crystal's structure and ground state.", "The crystal lies 113 meV per atom above another structure of this formula, a measured one (COD 9016624) in space group R3m.", "In a wide-gap oxide of Ti, V, Nb, Ta, Mo or W, the gap in r²SCAN is typically 0 to 15% below the measured edge of absorption, by our tests."], "structure": {"cell": {"a": 10.982, "b": 10.933, "c": 6.082, "beta": 102.34}, "sites": [["Ba", "4e", 0, 0.098, 0.25], ["Ba", "4e", 0, 0.6803, 0.25], ["Ti", "8f", 0.2102, 0.4129, 0.2633], ["O", "8f", 0.1254, 0.1084, 0.6736], ["O", "8f", 0.1335, 0.2776, 0.1652], ["O", "8f", 0.1588, 0.4768, 0.5207]], "relaxed_in": "r²SCAN", "starting_structure": "a calculated one from the Alexandria database"}, "values": {"mean_charges_e": {"Ba": 1.62, "Ti": 2.2, "O": -1.27}, "charges_of_unlike_sites_e": {"O1": -1.28, "O2": -1.23, "O3": -1.31}, "mean_basin_volumes_Å3": {"Ba": 24.8, "Ti": 8.7, "O": 18.5}}, "ground_state": {"method": "r²SCAN", "program": "our DFT code", "energy_above_hull_meV_per_atom": 113, "magnetic_order": "none"}, "run_times": {"this_property": ["Our DFT code, r²SCAN single point with Bader charges (20 atoms, 120 k-points): 14 s on 16 vCPUs (AMD EPYC)."]}}